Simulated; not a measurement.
{"formula": "RbBa2BiO", "space_group": "P4/mmm", "property": "orbital make-up of the electronic states", "method": {"name": "r²SCAN+rVV10, with Löwdin's projections of the states", "program": "our DFT code", "known_error": "In our tests on 61 crystals, our DFT code and VASP agreed within 0.05 eV on a centre and 1 point on a share nine times in ten, but another choice of orbitals often changes a share by 10 to 60% of itself, and typically moves a centre by 0.1 eV, or by 0.3 for an early metal's d and 0.7 for a metal's p."}, "notes": ["Our DFT code projects the states on free atoms' orbitals, made orthogonal by Löwdin's method, and our own script averages over energy, so counts and shares are approximate.", "A shell's centre is the mean energy of the middle 80% of its filled states, over all its element's atoms, and its marks are the means around their 10% and 90% points. Its count includes its share of the bonds, so a formally empty shell has one too.", "What a shell has below the lowest energy that is counted, as in the 2s bands of N, O and F, is left out, so its count can be short.", "Energies are from the valence-band top, and states are counted down to −12 eV, or −17 for Rb 4p, Ba 5p and Bi 6s. A shell may have gaps between its marks, so its centre is a mean and needn't be a level. Weight in a distant band can pull a mark far out, and the centre too.", "The shares of the highest filled and the lowest empty state are means over any states that are degenerate with them. Those within 0.3 eV can differ, since a flatter band nearby can outweigh that state.", "The rest of the states lies in shells that aren't named, such as most elements' outer s, or in no orbital, as between the atoms. Most metals' empty p shells aren't projected on, so their neighbours' counts and shares take in part of that weight.", "The empty d shell of Ba is projected on for the shares, and not for the counts.", "The d shell of Ba is wide enough to take in part of the neighbours' states, so its weight in the filled states can be too high.", "These states are calculated without spin–orbit coupling, which would split Ba 5p, Bi 6p and Rb 4p, and could mix or swap the make-up of the band edges.", "The remaining notes are on the crystal's structure and ground state.", "Without spin–orbit coupling, the gap in r²SCAN+rVV10 of a compound of Pb, Bi or Po can be far wider than the real one, as it is in PbTe and Bi₂Te₃.", "With spin–orbit coupling a gap in r²SCAN+rVV10 is usually too narrow, so it needn't be nearer the real one than the gap without."], "values": {"filled_shells": {"Rb 4p": {"electrons_per_atom": 6.0, "centre_eV": -11.55, "lower_mark_eV": -11.7, "upper_mark_eV": -11.3}, "Ba 5p": {"electrons_per_atom": 5.9, "centre_eV": -13.65, "lower_mark_eV": -14.1, "upper_mark_eV": -13.1}, "Bi 6s": {"electrons_per_atom": 1.8, "centre_eV": -9.52, "lower_mark_eV": -9.8, "upper_mark_eV": -9.5}, "Bi 6p": {"electrons_per_atom": 4.8, "centre_eV": -1.04, "lower_mark_eV": -1.7, "upper_mark_eV": -0.6}, "O 2p": {"electrons_per_atom": 5.4, "centre_eV": -2.47, "lower_mark_eV": -3.1, "upper_mark_eV": -1.9}}, "shares_within_0.3_eV_of_the_valence_band_top_percent": {"Bi 6p": 85, "Ba 5d": 10, "the rest": 5}, "shares_within_0.3_eV_of_the_conduction_band_bottom_percent": {"Ba 5d": 84, "Bi 6p": 5, "Bi 6s": 2, "the rest": 9}, "shares_of_the_highest_filled_state_percent": {"Bi 6p": 96, "the rest": 4}, "shares_of_the_lowest_empty_state_percent": {"Ba 5d": 89, "Bi 6s": 2, "the rest": 9}}, "structure": {"cell": {"a": 5.43, "c": 5.446}, "sites": [["Rb", "1a", 0, 0, 0], ["Ba", "2e", 0, 0.5, 0.5], ["Bi", "1c", 0.5, 0.5, 0], ["O", "1b", 0, 0, 0.5]], "relaxed_in": "r²SCAN+rVV10", "starting_structure": "a calculated one from the Alexandria database"}, "ground_state": {"method": "r²SCAN+rVV10", "program": "our DFT code", "energy_above_hull_meV_per_atom": 40, "magnetic_order": "none"}, "notes_on_the_results": {"notes": ["The highest energy at which Rb 4p holds most of the states is −11.21 eV, and the next band begins 1.40 eV above that. The highest energy at which Ba 5p holds most of the states is −13.06 eV, and the next band begins 1.30 eV above that."]}, "run_times": {"this_property": ["Our DFT code, r²SCAN+rVV10 single point with density of states, 2 runs (5 atoms, 6×6×6 k-mesh, 10×10×10 k-mesh for the density of states): 6 to 12 s each on 16 vCPUs.", "Of these, the runs added for the analysis of the shells (methods run: r²SCAN+rVV10) used 3.2 vCPU-minutes.", "Of these, the runs added for the analysis of the band edges (methods run: r²SCAN+rVV10) used 96 vCPU-seconds.", "A calculation may also rest on runs that weren't added for it."]}}